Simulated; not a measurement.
{"formula": "Cs2Ac2ZrSe6", "space_group": "C2/m", "property": "point defect", "of": {"defect": "Nb on Zr's site"}, "method": {"name": "HSE06 supercell at one k-point, with the atoms held where r²SCAN+rVV10 left them after a search in PBEsol, and corrected for its size", "program": "VASP 6.6.1, with our DFT code for the band gap and the permittivities, and pydefect 0.10.1 for the correction", "known_error": "Twenty donors' levels were 0.13 eV from measured ones on average, but the eight deeper than 0.1 eV were 0.3 off and the worst 1.2."}, "notes": ["Charges from +1 to −3 were calculated, in a supercell of 55 atoms whose images lie 12.9 Å apart. There, at one mean-value k-point, away from Γ, VASP relaxed 21 defect structures with PBEsol, and then, with r²SCAN+rVV10, the best at each charge that the defect held. A relaxation stops, often at its first step in the second functional, once it is predicted to gain under 4 meV more in the first or 8 meV in the second, and that gain is counted. One that runs out of steps may have up to 50 meV left. The size correction (after Kumagai and Oba) uses a static permittivity of 6.8 to 16.9 by axis.", "Where Nb has a partly filled d or f shell, its levels are less sure, since its structures and spins come from semilocal functionals, and a hybrid too can misplace such a shell.", "Each charge's spin was chosen at a k-point that splits degenerate levels, and in PBEsol unless another came close there, so a higher one may be the true one. Only the nearest neighbours are listed, so longer bonds may be left out.", "The remaining notes are on the crystal's structure and ground state.", "The gap in r²SCAN+rVV10 is typically 20 to 30% too narrow, by our tests.", "With spin–orbit coupling a gap in r²SCAN+rVV10 is usually too narrow, so it needn't be nearer the real one than the gap without."], "caution": "Some of these results are doubtful; see the notes after them.", "values": {"host_band_gap_eV": 2.68, "stable_charges": [1, 0, -1], "transition_levels": [{"charges": "+1/0", "above_valence_band_eV": 1.3, "below_conduction_band_eV": 1.38}, {"charges": "0/-1", "above_valence_band_eV": 1.98, "below_conduction_band_eV": 0.7}]}, "structure": {"cell": {"a": 7.598, "b": 12.943, "c": 8.81, "beta": 107.26}, "sites": [["Cs", "4g", 0, 0.174, 0], ["Ac", "4h", 0, 0.334, 0.5], ["Zr", "2c", 0, 0, 0.5], ["Se", "4i", 0.2288, 0, 0.3124], ["Se", "8j", 0.2149, 0.149, 0.6884]], "relaxed_in": "r²SCAN+rVV10", "starting_structure": "a calculated one from the Alexandria database"}, "ground_state": {"method": "r²SCAN+rVV10", "program": "our DFT code", "energy_above_hull_meV_per_atom": 68, "magnetic_order": "none"}, "notes_on_the_results": {"notes": ["VASP then ran HSE06 on five of the defect's structures and on the perfect cell, with the atoms held. Those are the states that were stable in r²SCAN or might become so, with any other spin that lay lowest in PBEsol but that neither of the two could hold, and the hybrid hasn't tested any other charge. The valence-band top is the perfect cell's highest level, moved by r²SCAN's step from its k-point to the true top, and the gap of 2.7 eV is HSE06's by our DFT code. These values leave out spin–orbit coupling, which narrows the ground state's gap by 0.14 eV.", "As the Fermi level rises through the gap, the defect's charge goes from +1 to 0, then −1. (+1/0) lies 1.30 eV above the valence-band top and 1.38 eV below the conduction-band bottom. (0/−1) lies 1.98 eV above the valence-band top and 0.70 eV below the conduction-band bottom.", "Counting from the valence-band top, the study from r²SCAN+rVV10's energies, in the same gap, has (+1/0) at 1.43 eV; (0/−1) at 1.98 eV; (−1/−2) at 2.65 eV.", "At a charge of +1, it has 6 Se at 2.64 Å, where Zr had 6 Se at 2.74 Å. At a charge of 0, with one unpaired electron and 94% of the atoms' spin on one Nb, it has 6 Se at 2.69 Å, where Zr had 6 Se at 2.74 Å. At a charge of −1, with two unpaired electrons and 96% of the atoms' spin on one Nb, it has 6 Se at 2.74 to 2.82 Å, where Zr had 6 Se at 2.74 Å.", "In HSE06 some of the charge is in a band at a charge of −3, so that state is left out.", "HSE06 often makes so wide a gap too narrow, by a few tenths of an eV or, in the widest, by over 2 eV, so levels may lie further from one edge or both than is given, and one just inside the true gap may be missed."]}, "run_times": {"this_property": ["Our DFT code, r²SCAN single point, 2 runs (11 atoms): 26 s (3×3×3 k-mesh) and 26 s (100 k-points) on 4 vCPUs.", "Our DFT code, r²SCAN single point with band energies (11 atoms, 3×3×3 k-mesh, bands at 77 k-points): 9 s on 16 vCPUs (AMD EPYC).", "Our DFT code, r²SCAN single point with band energies, 2 runs (11 atoms): 16 s (3×3×3 k-mesh, bands at 10 k-points) and 47 s (48 k-points, bands at 4 k-points) on 4 vCPUs.", "Our DFT code, HSE06 single point with band energies (11 atoms, 3×3×3 k-mesh, bands at 3 k-points): 99 s on 32 vCPUs (AMD EPYC).", "Our DFT code, r²SCAN DFPT Γ-point phonons, permittivity and Born charges with their ground state (11 atoms, 45 k-points, 144-point k-mesh for the field's response in a reduced basis): 19 min on 16 vCPUs (Intel Xeon).", "pydefect, finite-size charge corrections, 28 runs: 2 to 3 s each on 4 vCPUs, summing to 62 s.", "Its runs, timed or not, include those on the perfect crystal, and the semilocal search for the defect's structures."]}}